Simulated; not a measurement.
{"formula": "Na3Sn2ClF6", "space_group": "R-3c", "property": "relaxed structure and ground state", "method": {"name": "r²SCAN", "program": "VASP 6.6.1", "in_general": "The crystal is relaxed with density functional theory in VASP, a plane-wave PAW code, using r²SCAN, a meta-GGA functional, with spin. DFT starts from a learned potential's guess (PET-MAD or PET-OMat) where that lies near the starting structure, and from the starting structure too where the guess goes far. A few collinear magnetic orders are tried wherever a moment survives, and the relaxation keeps the starting symmetry unless such an order lowers it. All this is at 0 K, for perfectly ordered crystals, without zero-point energy, spin–orbit coupling, a Hubbard U or long-range dispersion forces. VASP gives the energies, forces and stresses, and our own optimiser moves the atoms and the cell, with the stress corrected for the finite cutoff."}, "values": {"volume_Å3_per_atom": 16.83, "density_g_per_cm3": 3.75, "formation_energy_eV_per_atom": -2.587, "cohesive_energy_eV_per_atom": 3.92, "band_gap_eV": 3.65, "least_direct_gap_eV": 3.88, "magnetic_order": "none"}, "structure": {"cell": {"a": 5.71, "c": 42.905}, "sites": [["Na", "6b", 0, 0, 0], ["Na", "12c", 0, 0, 0.1842], ["Sn", "12c", 0, 0, 0.1079], ["Cl", "6a", 0, 0, 0.25], ["F", "36f", 0.0427, 0.417, 0.3069]], "relaxed_in": "r²SCAN", "starting_structure": "a calculated one from the Materials Cloud three-dimensional crystals database, as copied in the data set Massive Atomic Diversity", "before_relaxation": {"space_group": "R-3c", "cell": {"a": 5.726, "c": 43.025}, "sites": [["Na", "6b", 0, 0, 0], ["Na", "12c", 0, 0, 0.1845], ["Sn", "12c", 0, 0, 0.1072], ["Cl", "6a", 0, 0, 0.25], ["F", "36f", 0.0418, 0.4178, 0.3062]]}}, "notes_on_the_results": {"notes": ["Relaxed Na₃Sn₂ClF₆: space group R-3c, 24 atoms in the primitive cell, 16.83 Å³ per atom, 3.75 g/cm³", "Neighbours: Na1 has 6 F at 2.26 Å [NaF₆ octahedron, angles 83 to 97°]. Na2 has 6 F (3 at 2.30 and 3 at 2.45 Å) and 1 Cl at 2.82 Å. Sn has 3 F at 2.08 Å [SnF₃ trigonal pyramid]. Cl has 2 Na at 2.82 Å (180° apart). F has 1 Sn at 2.08 Å and 3 Na (1 at 2.26, 1 at 2.30 and 1 at 2.45 Å). The shortest Na–Sn distance is 3.27 Å, Na–Na 3.38 Å and Sn–Sn 3.91 Å.", "Formation energy: −2.587 eV per atom, from bcc Na (space group Im-3m), grey Sn (space group Fd-3m), Cl₂ molecules and F₂ molecules.", "Magnetism: no moments survive from a start with parallel spins.", "Band gap (r²SCAN): 3.65 eV, indirect, from the zone-boundary point k = (0, 0.5, 1) to a point near k = (0.33, 0.33, 0). The least direct gap is 3.88 eV, at a point near k = (0.25, 0.37, 1). Here k is in the reciprocal axes of the conventional cell."]}, "run_times": {"this_calculation": ["The learned potential PET-MAD, first guess at the structure, which DFT may not use (24 atoms): 10 s on 4 vCPUs (Intel Xeon).", "VASP, r²SCAN single point (24 atoms, 16 k-points, spin-polarised, light settings): 9.8 min on 4 vCPUs (AMD EPYC).", "VASP, r²SCAN single point (24 atoms, 64 k-points): 5.3 min on 16 vCPUs (AMD EPYC).", "The learned potential PET-OMat, finite-difference Hessian to precondition DFT's relaxation (24 atoms): 9 s on 4 vCPUs (Intel Xeon).", "VASP, r²SCAN relaxation (24 atoms, 16 k-points, 3 steps): 8.9 min on 16 vCPUs (AMD EPYC).", "VASP, r²SCAN single point with band energies (24 atoms, 32 k-points, bands at 105 k-points): 32 min on 16 vCPUs (AMD EPYC).", "Together these used 13 vCPU-hours."]}}